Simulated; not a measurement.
{"formula": "CaAl2Si2O8", "space_group": "P-1", "property": "point defect", "of": {"defect": "O vacancy", "site": ["O", "2i", 0.0066, 0.0651, 0.331]}, "method": {"name": "DD-RSH-CAM supercell at one k-point, with the atoms held where r²SCAN left them after a search in PBEsol, and corrected for its size", "program": "VASP 6.6.1, with our DFT code for the band gap and the permittivities, and pydefect 0.10.1 for the correction", "known_error": "Seven anion vacancies' levels were 0.2 eV from measured ones on average."}, "notes": ["Only the nearest neighbours are listed, so longer bonds may be left out.", "In our tests on nine oxides of Zn, Cd or main-group metals, DD-RSH-CAM's gap was always wider than the measured one, by 0.7 eV on average. So this gap may be too wide, and levels may lie nearer one edge or both than is given.", "The remaining notes are on the crystal's structure and ground state.", "The gap in r²SCAN is typically 20 to 30% too narrow, by our tests."], "caution": "Some of these results are doubtful; see the notes after them.", "values": {"host_band_gap_eV": 9.47, "stable_charges": [2, 0], "further_charges_may_be_stable": true, "transition_levels": [{"charges": "+2/0", "above_valence_band_eV": 4.83, "below_conduction_band_eV": 4.64}]}, "structure": {"cell": {"a": 8.149, "b": 8.765, "c": 9.474, "alpha": 89.68, "beta": 82.3, "gamma": 84.89}, "sites": [["Ca", "2i", 0.1892, 0.0816, 0.0767], ["Ca", "2i", 0.2677, 0.4224, 0.5], ["Al", "2i", 0.0238, 0.7778, 0.555], ["Al", "2i", 0.1114, 0.7278, 0.0475], ["Al", "2i", 0.3802, 0.4324, 0.8101], ["Al", "2i", 0.4997, 0.0598, 0.3112], ["Si", "2i", 0.0016, 0.4458, 0.2061], ["Si", "2i", 0.1064, 0.07, 0.706], ["Si", "2i", 0.4044, 0.7607, 0.4459], ["Si", "2i", 0.4762, 0.7462, 0.9544], ["O", "2i", 0.0066, 0.0651, 0.331], ["O", "2i", 0.0088, 0.7002, 0.8982], ["O", "2i", 0.026, 0.12, 0.8703], ["O", "2i", 0.0664, 0.3778, 0.3531], ["O", "2i", 0.089, 0.2071, 0.5901], ["O", "2i", 0.1337, 0.5592, 0.1377], ["O", "2i", 0.1828, 0.4658, 0.7539], ["O", "2i", 0.2282, 0.6983, 0.5108], ["O", "2i", 0.2924, 0.8255, 0.0217], ["O", "2i", 0.295, 0.0102, 0.7122], ["O", "2i", 0.3725, 0.9148, 0.3596], ["O", "2i", 0.3955, 0.2802, 0.9289], ["O", "2i", 0.4329, 0.1314, 0.1536], ["O", "2i", 0.4455, 0.5958, 0.8723], ["O", "2i", 0.4748, 0.2154, 0.4325], ["O", "2i", 0.4974, 0.3887, 0.6414]], "relaxed_in": "r²SCAN", "starting_structure": "a calculated one from the Materials Project"}, "ground_state": {"method": "r²SCAN", "program": "our DFT code", "energy_above_hull_meV_per_atom": 4, "magnetic_order": "none"}, "notes_on_the_results": {"notes": ["Charges from +2 to 0 were calculated, in a supercell of 104 atoms whose images lie 11.4 Å apart. There, at one mean-value k-point, away from Γ, VASP relaxed ten defect structures with PBEsol, and then, with r²SCAN, the best at each charge that the defect held. A relaxation stops, often at its first step in the second functional, once it is predicted to gain under 4 meV more in the first or 8 meV in the second, and that gain is counted. One that runs out of steps may have up to 50 meV left. The size correction (after Kumagai and Oba) uses a static permittivity of 5.5 to 10.2 by axis. Of three sites it is on the one that is lowest at a charge of +2, by 0.09 and 0.81 eV in PBEsol. Its other charges were started only there, and on another site its levels may differ. Of the 16 sites that O has, only three were calculated.", "VASP then ran DD-RSH-CAM on three of the defect's structures and on the perfect cell, with the atoms held. Those are the states that were stable in r²SCAN or might become so, and the hybrid hasn't tested any other charge. The valence-band top is the perfect cell's highest level, moved by r²SCAN's step from its k-point to the true top, and the gap of 9.5 eV is DD-RSH-CAM's by our DFT code. DD-RSH-CAM's share of exact exchange falls from 100% at short range to 40% at long range, which is the inverse of the crystal's electronic permittivity, and is half way between at 0.3 Å.", "As the Fermi level rises through the gap, the defect's charge goes from +2 to 0. (+2/0) lies 4.83 eV above the valence-band top and 4.64 eV below the conduction-band bottom. It takes more than one electron at once (negative U), and there the charge +1 lies 0.66 eV higher. No negative state was found to be stable in the gap.", "Counting from the valence-band top, the study from r²SCAN's energies, in HSE06's gap of 6.7 eV, has (+2/0) at 2.86 eV. That puts (+2/0) 3.86 eV below HSE06's conduction-band bottom.", "At a charge of +2, one Ca atom nearby moves 1.4 Å, and then has 6 O at 2.27 to 2.72 Å, while one other Ca atom moves 0.8 Å away from the site. At a charge of 0, its nearest Si (at first 1.63 Å away) moves about 0.25 Å inwards, and its nearest Al (at first 1.73 Å away) moves about 0.2 Å inwards.", "At a charge of +2, DD-RSH-CAM leaves a force of 0.8 eV/Å, net of any in the perfect cell, on an atom, so that state might gain up to some tenths of an eV by relaxing.", "At a charge of 0 at least one starting structure didn't settle, or rearranged the whole cell, and is left out. No run was made at a negative charge, since the search stops where PBEsol shows no level of the defect's own for more electrons, so such a state isn't ruled out.", "Another form of this crystal is 4 meV per atom lower, so this one may be unstable to a distortion that this supercell can't hold."]}, "run_times": {"this_property": ["Our DFT code, r²SCAN DFPT permittivity and Born charges with their ground state (52 atoms, 16 k-points, further k-points of its own for the field's response): 5 s on one H100 GPU.", "Our DFT code, RPA@r²SCAN dielectric matrix at one q-point with its ground state (52 atoms, 1 k-point, 2,786 empty bands, 100 eV screening cutoff): 86 s on 16 vCPUs (AMD EPYC).", "Our DFT code, DD-RSH-CAM single point (52 atoms, 12 k-points): 2.4 min on 32 vCPUs (AMD EPYC).", "Our DFT code, r²SCAN single point (52 atoms, 16 k-points): 9 s on 16 vCPUs (AMD EPYC).", "Our DFT code, HSE06 single point (52 atoms, 12 k-points): 2.5 min on 32 vCPUs (AMD EPYC).", "Our DFT code, r²SCAN single point with band energies (52 atoms, 36 k-points, bands at 4 k-points): 17 s on 16 vCPUs (AMD EPYC).", "Our DFT code, r²SCAN DFPT Γ-point phonons, permittivity and Born charges with their ground state (52 atoms, 16 k-points, further k-points of its own for the field's response): 9 s on one H100 GPU.", "pydefect, finite-size charge corrections, 10 runs: 2 to 3 s each on 4 vCPUs, summing to 21 s.", "Its runs, timed or not, include those on the perfect crystal, and the semilocal search for the defect's structures."]}}